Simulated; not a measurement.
{"formula": "Hf2SnB", "space_group": "R-3m", "property": "Bader charges", "method": {"name": "r²SCAN, with Bader's analysis of the density", "program": "our DFT code", "known_error": "In our tests on over 100 crystals, our DFT code's and VASP's mean charges of an element differed by 0.01 e in the median, and by about 0.3 e at most, in perchlorates, where our DFT code's match a calculation with all the electrons."}, "notes": ["A Bader charge is not an oxidation state: in a salt it's usually smaller, and in an alloy it also counts how the atoms share the space.", "Our own script averages the atoms' charges, and gives any maximum of the density on a bond between two like atoms of a non-metal or metalloid to those atoms.", "Electrons between the atoms, as in an electride, count as an atom's unless the density has a maximum there.", "The values leave out spin–orbit coupling."], "structure": {"cell": {"a": 3.437, "c": 21.928}, "sites": [["Hf", "6c", 0, 0, 0.2237], ["Sn", "3a", 0, 0, 0], ["B", "3b", 0, 0, 0.5]], "relaxed_in": "r²SCAN", "starting_structure": "a calculated one from the Alexandria database"}, "values": {"mean_charges_e": {"Hf": 1.59, "Sn": -0.96, "B": -2.22}, "mean_basin_volumes_Å3": {"Hf": 14.5, "Sn": 29.5, "B": 16.3}}, "ground_state": {"method": "r²SCAN", "program": "our DFT code", "energy_above_hull_meV_per_atom": 110, "magnetic_order": "none"}, "run_times": {"this_property": ["Our DFT code, r²SCAN single point with Bader charges (4 atoms, 3,200 k-points): 46 s on 4 vCPUs (Intel Xeon)."]}}